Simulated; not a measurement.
{"series": "Wet etching by water, with 6 further water molecules: Si–OSiH₃, with OH or F on the centre", "what_changes": "the number of F groups on the centre", "about": "These values are gathered from the members' own records, and the series may have further members that aren't given here. A pair of members is compared in the methods that have both. The methods disagree on it if two put it in opposite orders, each by more than any stated margin, and it's otherwise too close to tell if one is within that margin. Signs are counted likewise. A percentage is null where the mean size is within the margin. Agreement between methods doesn't show that they're right.", "quantities": [{"quantity": "the free-energy barrier at 25 °C, in kJ/mol, as the largest rise from the separate reactants, their complex or an intermediate", "methods_and_checks": ["Each cluster is a free molecule, whose name gives the bond that breaks after a dash, or as atoms 1 and 2 of its SMILES, and one step's rate isn't a film's etch rate. The functionals' values are def2-TZVPD single points by PySCF 2.15.1, in SMD water unless another continuum is named, on B3LYP-D4's structures, which a learned potential proposed, and with B3LYP-D4's vibrations. Any CCSD(T) is Psi4 1.11's DLPNO, with MP2's correction to the basis limit and ωB97M-V's solvation. The separate reactants are the cluster alone, and the etchant with its waters, each at 1 mol/L but for water, which is pure. Every method's barrier is along the path whose top is the lowest found by ωB97M-V, though it may start from a minimum beside that path, and every method's highest free energy is on that same path, which needn't be the lowest by the other methods. These calculations missed their check against measurements. ωB97M-V's barriers are 13 kJ/mol (17%) off on average for molecules in water, and order 49 of 53 clearly different pairs rightly, but its differences are about as far off as the measured ones are large. Against films' etch rates it's 27 kJ/mol (30%) off for Si, Ge and their compounds, and 44 (54%) too low for metals' oxides. It orders only 24 of 35 clear pairs of films rightly, and wrongly makes nitride faster than silica in dilute HF, and Ge slower than Si in H₂O₂."], "members": [{"member": "Si(OH)₃–OSiH₃", "note": "Associative.", "ωB97M-V": 78.0, "PBE0-D3(BJ)": 72.2, "r²SCAN-D4": 67.3, "LC-ωPBE-D3(BJ)": 77.3, "ωB97M-V in C-PCM": 82.5}, {"member": "Si(OH)₂F–OSiH₃", "note": "Associative.", "ωB97M-V": 48.0, "PBE0-D3(BJ)": 48.2, "r²SCAN-D4": 42.2, "LC-ωPBE-D3(BJ)": 48.3, "ωB97M-V in C-PCM": 54.8}, {"member": "Si(OH)F₂–OSiH₃", "note": "Associative.", "ωB97M-V": 33.0, "PBE0-D3(BJ)": 31.6, "r²SCAN-D4": 27.2, "LC-ωPBE-D3(BJ)": 32.8, "ωB97M-V in C-PCM": 36.0}, {"member": "SiF₃–OSiH₃", "note": "Associative. Its record lists a doubt.", "ωB97M-V": 31.7, "PBE0-D3(BJ)": 27.7, "r²SCAN-D4": 28.5, "LC-ωPBE-D3(BJ)": 33.6, "ωB97M-V in C-PCM": 33.6}], "agreement": {"margin": 4.0, "all methods": {"on_each_member's_sign": {"agree": 4, "disagree": 0}, "on_each_pair's_order": {"agree": 5, "disagree": 0, "too_close_to_tell": 1}}, "PBE0-D3(BJ) against ωB97M-V": {"on_each_member's_sign": {"agree": 4, "disagree": 0}, "on_each_pair's_order": {"agree": 5, "disagree": 0, "too_close_to_tell": 1}, "mean_difference": -2.75, "mean_absolute_difference_as_percent_of_the_mean_size": 6.0, "mean_absolute_difference_in_changes_between_members_as_percent_of_their_mean_size": 13.4}, "r²SCAN-D4 against ωB97M-V": {"on_each_member's_sign": {"agree": 4, "disagree": 0}, "on_each_pair's_order": {"agree": 5, "disagree": 0, "too_close_to_tell": 1}, "mean_difference": -6.38, "mean_absolute_difference_as_percent_of_the_mean_size": 13.4, "mean_absolute_difference_in_changes_between_members_as_percent_of_their_mean_size": 14.6}, "LC-ωPBE-D3(BJ) against ωB97M-V": {"on_each_member's_sign": {"agree": 4, "disagree": 0}, "on_each_pair's_order": {"agree": 5, "disagree": 0, "too_close_to_tell": 1}, "mean_difference": 0.325, "mean_absolute_difference_as_percent_of_the_mean_size": 1.6, "mean_absolute_difference_in_changes_between_members_as_percent_of_their_mean_size": 5.4}, "ωB97M-V in C-PCM against ωB97M-V": {"on_each_member's_sign": {"agree": 4, "disagree": 0}, "on_each_pair's_order": {"agree": 5, "disagree": 0, "too_close_to_tell": 1}, "mean_difference": 4.05, "mean_absolute_difference_as_percent_of_the_mean_size": 8.5, "mean_absolute_difference_in_changes_between_members_as_percent_of_their_mean_size": 10.5}}}, {"quantity": "the path's highest free energy above the separate reactants at 25 °C, in kJ/mol", "methods_and_checks": ["Each cluster is a free molecule, whose name gives the bond that breaks after a dash, or as atoms 1 and 2 of its SMILES, and one step's rate isn't a film's etch rate. The functionals' values are def2-TZVPD single points by PySCF 2.15.1, in SMD water unless another continuum is named, on B3LYP-D4's structures, which a learned potential proposed, and with B3LYP-D4's vibrations. Any CCSD(T) is Psi4 1.11's DLPNO, with MP2's correction to the basis limit and ωB97M-V's solvation. The separate reactants are the cluster alone, and the etchant with its waters, each at 1 mol/L but for water, which is pure. Every method's barrier is along the path whose top is the lowest found by ωB97M-V, though it may start from a minimum beside that path, and every method's highest free energy is on that same path, which needn't be the lowest by the other methods. These calculations missed their check against measurements. ωB97M-V's barriers are 13 kJ/mol (17%) off on average for molecules in water, and order 49 of 53 clearly different pairs rightly, but its differences are about as far off as the measured ones are large. Against films' etch rates it's 27 kJ/mol (30%) off for Si, Ge and their compounds, and 44 (54%) too low for metals' oxides. It orders only 24 of 35 clear pairs of films rightly, and wrongly makes nitride faster than silica in dilute HF, and Ge slower than Si in H₂O₂."], "members": [{"member": "Si(OH)₃–OSiH₃", "ωB97M-V": 78.0, "PBE0-D3(BJ)": 72.2, "r²SCAN-D4": 67.3, "LC-ωPBE-D3(BJ)": 77.3, "ωB97M-V in C-PCM": 82.5}, {"member": "Si(OH)₂F–OSiH₃", "ωB97M-V": 48.0, "PBE0-D3(BJ)": 48.2, "r²SCAN-D4": 42.2, "LC-ωPBE-D3(BJ)": 48.3, "ωB97M-V in C-PCM": 54.8}, {"member": "Si(OH)F₂–OSiH₃", "ωB97M-V": 33.0, "PBE0-D3(BJ)": 31.6, "r²SCAN-D4": 27.2, "LC-ωPBE-D3(BJ)": 32.8, "ωB97M-V in C-PCM": 36.0}, {"member": "SiF₃–OSiH₃", "ωB97M-V": 26.2, "PBE0-D3(BJ)": 27.4, "r²SCAN-D4": 21.1, "LC-ωPBE-D3(BJ)": 27.1, "ωB97M-V in C-PCM": 33.6}], "agreement": {"margin": 4.0, "all methods": {"on_each_member's_sign": {"agree": 4, "disagree": 0}, "on_each_pair's_order": {"agree": 5, "disagree": 0, "too_close_to_tell": 1}}, "PBE0-D3(BJ) against ωB97M-V": {"on_each_member's_sign": {"agree": 4, "disagree": 0}, "on_each_pair's_order": {"agree": 6, "disagree": 0}, "mean_difference": -1.45, "mean_absolute_difference_as_percent_of_the_mean_size": 4.6, "mean_absolute_difference_in_changes_between_members_as_percent_of_their_mean_size": 13.3}, "r²SCAN-D4 against ωB97M-V": {"on_each_member's_sign": {"agree": 4, "disagree": 0}, "on_each_pair's_order": {"agree": 6, "disagree": 0}, "mean_difference": -6.85, "mean_absolute_difference_as_percent_of_the_mean_size": 14.8, "mean_absolute_difference_in_changes_between_members_as_percent_of_their_mean_size": 9.9}, "LC-ωPBE-D3(BJ) against ωB97M-V": {"on_each_member's_sign": {"agree": 4, "disagree": 0}, "on_each_pair's_order": {"agree": 6, "disagree": 0}, "mean_difference": 0.075, "mean_absolute_difference_as_percent_of_the_mean_size": 1.1, "mean_absolute_difference_in_changes_between_members_as_percent_of_their_mean_size": 3.1}, "ωB97M-V in C-PCM against ωB97M-V": {"on_each_member's_sign": {"agree": 4, "disagree": 0}, "on_each_pair's_order": {"agree": 5, "disagree": 0, "too_close_to_tell": 1}, "mean_difference": 5.42, "mean_absolute_difference_as_percent_of_the_mean_size": 11.7, "mean_absolute_difference_in_changes_between_members_as_percent_of_their_mean_size": 9.1}}}, {"quantity": "the free energy of the whole reaction with the neutral reagent, between separate molecules with no explicit water at 25 °C, in kJ/mol", "methods_and_checks": ["Each cluster is a free molecule, whose name gives the bond that breaks after a dash, or as atoms 1 and 2 of its SMILES, and one step's rate isn't a film's etch rate. The functionals' values are def2-TZVPD single points by PySCF 2.15.1, in SMD water unless another continuum is named, on B3LYP-D4's structures, which a learned potential proposed, and with B3LYP-D4's vibrations. Any CCSD(T) is Psi4 1.11's DLPNO, with MP2's correction to the basis limit and ωB97M-V's solvation. The separate reactants are the cluster alone, and the etchant with its waters, each at 1 mol/L but for water, which is pure.", "Against eight measured equilibria, ωB97M-V's net reactions are 28 kJ/mol (109%) too favourable for the four in which HF replaces a borate's OH, and 6 (47%) off on average for the rest."], "members": [{"member": "Si(OH)₃–OSiH₃", "ωB97M-V": 4.7, "PBE0-D3(BJ)": 5.0, "r²SCAN-D4": 3.9, "LC-ωPBE-D3(BJ)": 6.6, "CCSD(T)": 7.1, "ωB97M-V in C-PCM": 5.4}, {"member": "Si(OH)₂F–OSiH₃", "ωB97M-V": 3.5, "PBE0-D3(BJ)": 3.8, "r²SCAN-D4": 2.5, "LC-ωPBE-D3(BJ)": 5.3, "CCSD(T)": 6.0, "ωB97M-V in C-PCM": 4.3}, {"member": "Si(OH)F₂–OSiH₃", "ωB97M-V": 1.2, "PBE0-D3(BJ)": 1.5, "r²SCAN-D4": 0.1, "LC-ωPBE-D3(BJ)": 3.1, "CCSD(T)": 3.9, "ωB97M-V in C-PCM": 1.9}, {"member": "SiF₃–OSiH₃", "ωB97M-V": 1.5, "PBE0-D3(BJ)": 1.7, "r²SCAN-D4": 0.1, "LC-ωPBE-D3(BJ)": 3.7, "CCSD(T)": 4.0, "ωB97M-V in C-PCM": 2.2}], "agreement": {"margin": 4.0, "all methods": {"on_each_member's_sign": {"agree": 0, "disagree": 0, "too_close_to_tell": 4}, "on_each_pair's_order": {"agree": 0, "disagree": 0, "too_close_to_tell": 6}}, "PBE0-D3(BJ) against ωB97M-V": {"on_each_member's_sign": {"agree": 1, "disagree": 0, "too_close_to_tell": 3}, "on_each_pair's_order": {"agree": 0, "disagree": 0, "too_close_to_tell": 6}, "mean_difference": 0.275, "mean_absolute_difference_as_percent_of_the_mean_size": null, "mean_absolute_difference_in_changes_between_members_as_percent_of_their_mean_size": null}, "r²SCAN-D4 against ωB97M-V": {"on_each_member's_sign": {"agree": 0, "disagree": 0, "too_close_to_tell": 4}, "on_each_pair's_order": {"agree": 0, "disagree": 0, "too_close_to_tell": 6}, "mean_difference": -1.07, "mean_absolute_difference_as_percent_of_the_mean_size": null, "mean_absolute_difference_in_changes_between_members_as_percent_of_their_mean_size": null}, "LC-ωPBE-D3(BJ) against ωB97M-V": {"on_each_member's_sign": {"agree": 1, "disagree": 0, "too_close_to_tell": 3}, "on_each_pair's_order": {"agree": 0, "disagree": 0, "too_close_to_tell": 6}, "mean_difference": 1.95, "mean_absolute_difference_as_percent_of_the_mean_size": null, "mean_absolute_difference_in_changes_between_members_as_percent_of_their_mean_size": null}, "CCSD(T) against ωB97M-V": {"on_each_member's_sign": {"agree": 1, "disagree": 0, "too_close_to_tell": 3}, "on_each_pair's_order": {"agree": 0, "disagree": 0, "too_close_to_tell": 6}, "mean_difference": 2.52, "mean_absolute_difference_as_percent_of_the_mean_size": null, "mean_absolute_difference_in_changes_between_members_as_percent_of_their_mean_size": null}, "ωB97M-V in C-PCM against ωB97M-V": {"on_each_member's_sign": {"agree": 1, "disagree": 0, "too_close_to_tell": 3}, "on_each_pair's_order": {"agree": 0, "disagree": 0, "too_close_to_tell": 6}, "mean_difference": 0.725, "mean_absolute_difference_as_percent_of_the_mean_size": null, "mean_absolute_difference_in_changes_between_members_as_percent_of_their_mean_size": null}}}]}